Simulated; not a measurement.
{"formula": "LaNpO4(OH)2", "space_group": "P-1", "property": "Mössbauer parameters", "of": {"nucleus": "237Np"}, "method": {"name": "r²SCAN", "program": "dft", "known_error": "In our tests its isomer shifts missed 6 measured ones by 6 mm/s on average, of a range of 92."}, "notes": ["The parameters are for atoms at rest. They are calculated with harder PAW data than usual. Velocities are for the γ ray of 59.54 keV. The coupling is eQVzz, for the ground level's tabulated quadrupole moment Q of +3886 mb (Stone, IAEA, INDC(NDS)-0833, 2021).", "The isomer shift is against NpAl₂, from the density at the nucleus by a straight line that is fitted to the measured shifts of 6 sites. So few sites, of which only one is in a metal, make the known error itself unsure. The one of Np(VI) was missed by 16 mm/s when it was left out of the fit. We haven't compared this nucleus's calculated couplings with measured ones.", "Spin–orbit coupling is left out, which can move the gradients at and beside Np. In our tests it moved some heavy elements' by next to nothing, and Bi's in Bi₂Se₃ by over half.", "The remaining notes are on the crystal's structure and ground state.", "Where empty 5f levels set the gap, that in r²SCAN can be far narrower than a hybrid functional's, and we haven't tested it against measurement.", "With spin–orbit coupling a gap in r²SCAN is usually too narrow, so it needn't be nearer the real one than the gap without."], "values": {"sites": {"Np": {"isomer_shift_mm_per_s": -80, "quadrupole_coupling_mm_per_s": -127.72, "Vzz_1e21_V_per_m2": -65.3, "asymmetry": 0.37, "Vzz_axis": "at 87° to its shortest bond (to O)"}}}, "structure": {"cell": {"a": 5.153, "b": 5.29, "c": 6.168, "alpha": 64.35, "beta": 68.65, "gamma": 63.91}, "sites": [["La", "1a", 0, 0, 0], ["Np", "1h", 0.5, 0.5, 0.5], ["O", "2i", 0.0779, 0.739, 0.7343], ["O", "2i", 0.2811, 0.5484, 0.2866], ["O", "2i", 0.4304, 0.1372, 0.7164], ["H", "2i", 0.0978, 0.2531, 0.2964]], "relaxed_in": "r²SCAN", "starting_structure": "a calculated one from the Alexandria database"}, "ground_state": {"method": "r²SCAN", "program": "dft", "energy_above_hull_meV_per_atom": 50, "magnetic_order": "none"}, "run_times": {"this_property": ["r²SCAN single point with electric field gradients (10 atoms, 294 k-points, 800 eV cutoff): 11 s on 16 vCPUs (AMD EPYC)."]}}